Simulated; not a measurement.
{"formula": "WMoO6", "space_group": "Amm2", "property": "point defect", "of": {"defect": "Ni on W's site"}, "method": {"name": "r²SCAN supercell at one k-point, searched from several starting structures in PBEsol, relaxed in VASP, given its energies by single points in our DFT code, corrected for its size, and set against HSE06's band edges", "program": "VASP 6.6.1 for the supercells' structures, with our DFT code for their energies, our DFT code for the band edges and the permittivity, our DFT code for the search for higher spins, and pydefect 0.10.1 for the correction", "known_error": "Twenty-nine levels of Ti to Cu, nearly all in tetrahedral semiconductors, were 0.2 eV from measured ones on average, but both in gaps of over 3.5 eV were 0.8 too high; formation energies were 0.5 eV off for Schottky and Frenkel pairs, nearly all in halides, and a like calculation of neutral oxygen vacancies was 0.8 eV off. All those tests but the oxygen vacancies' had VASP's energies for the supercells, and not our DFT code's. For those energies the cells weren't relaxed again in our DFT code, which would usually change the energies only slightly."}, "notes": ["Charges from +2 to −4 were calculated, in a supercell of 64 atoms whose images lie 10.7 Å apart. There, at one mean-value k-point, away from Γ, VASP relaxed 31 defect structures with PBEsol, and then, with r²SCAN, the best at each charge that the defect held. A relaxation stops, often at its first step in the second functional, once it is predicted to gain under 4 meV more in the first or 8 meV in the second, and that gain is counted. One that runs out of steps may have up to 50 meV left. The size correction (after Kumagai and Oba) uses a static permittivity of 9 to 176 by axis.", "Where Ni has a partly filled d or f shell, its levels are less sure, since r²SCAN misplaces such a shell.", "O₂ is taken as no richer than at 1000 K and 1 bar, and all else is at 0 K.", "Only the nearest neighbours are listed, so longer bonds may be left out. In such a compound of Mo and W, HSE06's gap may be too wide as well as too narrow, and the levels' depths err with it. The edges' error also passes into the formation energies of charged states, and of those with a shallow or localised carrier.", "The remaining notes are on the crystal's structure and ground state.", "The gap in r²SCAN is typically 20 to 30% too narrow, by our tests."], "caution": "Some of these results are doubtful; see the notes after them.", "structure": {"cell": {"a": 7.364, "b": 5.512, "c": 5.559}, "sites": [["W", "2a", 0, 0, 0], ["Mo", "2b", 0.5, 0, 0.1482], ["O", "4c", 0.2509, 0, 0.0693], ["O", "4d", 0, 0.2455, 0.7965], ["O", "4e", 0.5, 0.2443, 0.3425]], "relaxed_in": "r²SCAN", "starting_structure": "a calculated one from the Materials Project"}, "values": {"host_band_gap_eV": 2.73, "stable_charges": null, "transition_levels": [{"charges": "+1/0", "above_valence_band_eV": null, "below_conduction_band_eV": null}, {"charges": "0/-4", "above_valence_band_eV": null, "below_conduction_band_eV": null}], "formation_energy_with_fermi_level_at_valence_band_top_eV": {"+1": null, "0": 4.5, "-1": 6.52, "-2": 8.83, "-3": null, "-4": null}, "formation_energy_with_fermi_level_in_mid_gap_eV": 4.5, "growth_for_these_energies": {"favours_the_defect": "most", "chemical_potentials_from_elements_at_0_K_eV": {"Ni": -1.65, "W": -5.95}, "in_equilibrium_with": ["the phases into which the crystal would decompose, in its place", "O₂ gas at 1000 K and 1 bar", "solid NiMoO₄ from the Materials Project"]}, "unpaired_electrons": {"+1": 1, "0": 2, "-4": 2}}, "ground_state": {"method": "r²SCAN", "program": "our DFT code", "energy_above_hull_meV_per_atom": 7, "magnetic_order": "none"}, "notes_on_the_results": {"notes": ["Aligned by the mean electrostatic potential, HSE06's valence-band top lies 0.66 eV below r²SCAN's, and its conduction-band bottom 0.28 eV above r²SCAN's, whose gap is 1.79 eV with the supercell's settings. These values leave out spin–orbit coupling, which narrows the ground state's gap by 0.07 eV. Unless it is said below, a deep level stays put while those edges move, so its depth changes by that edge's shift.", "The formation energies and levels are from single points in our DFT code with r²SCAN, at the same k-point, on the structures that VASP relaxed: the perfect cell's and the defect's at charges of +2, +1, 0, −1, −2, −3 and −4. The elements' energies are our DFT code's too, as the chemical potentials are. The structures, the spins, the orbitals that decide which states count and the relaxation that follows a capture are VASP's. So are r²SCAN's own gap and band edges above.", "At a charge of −4, with two unpaired electrons and 82% of the atoms' spin on one Ni, it has 6 O at 1.91 to 2.19 Å, where W had 6 O at 1.76 to 2.16 Å. At a charge of 0, with two unpaired electrons and 66% of the atoms' spin on one Ni and one O, it has 6 O at 1.81 to 1.98 Å, where W had 4 O at 1.76 to 1.89 Å, and lies 0.6 Å off the site, and 2 O atoms have moved 0.7 Å off their sites. At a charge of +1, with one unpaired electron and 86% of the atoms' spin on two O and one Ni, it has 6 O at 1.78 to 1.91 Å, where W had 4 O at 1.76 to 1.89 Å, and lies 0.6 Å off the site, and 2 O atoms have moved 0.7 Å off their sites.", "These energies put the crystal 7 meV per atom above its competing phases of other formulas, which is within the functional's error, so it is taken as level with them, which narrows the chemical potentials' range or fixes them.", "Where a closed shell's last filled and first empty orbitals lay close in energy and were at least partly localised, our DFT code relaxed it in r²SCAN both without spin and as a triplet. For the charge of 0, where they lay 0.05 eV apart, the triplet was then relaxed in VASP too, and there it lies 0.64 eV lower than the closed shell, and so takes its place. No state with opposed spins and no net moment was sought.", "This method gives each carrier all of its band edge's move from r²SCAN to HSE06, or none of it, though a carrier may really take a part. Carriers that several atoms near the defect share are given none, which may leave the calculated state too low at a charge of +2, +1, 0, −2 and −3. Carriers in a wide orbital are given all of it, which raises the calculated state by 1.3 eV at a charge of +2, and may be too much. So the energy at a charge of +2 or +1 turns on that, and isn't settled. That leaves the list of stable charges and the level (+1/0) unsettled.", "These numbers aren't settled, and are only for information. The charges that came out stable are +1, 0 and −4. With the Fermi level at the valence-band top, the formation energy came out at 4.80 eV at a charge of +2 and 3.59 eV at +1. Counted from the valence-band top, the runs put the level (+1/0) at 0.92 eV.", "Another form of this crystal is 4 meV per atom lower, so this one may be unstable to a distortion that this supercell can't hold.", "At one or more charges, the potentials at the distant atoms, on which the correction for the supercell's size is aligned, disagree among themselves. So that correction is unusually uncertain there, and the values that it's likeliest to spoil aren't given."]}, "run_times": {"this_property": ["Our DFT code, r²SCAN single point, 9 runs: from 5 s (8 atoms, 72 k-points) to 54 s (64 atoms, 1 k-point, spin-polarised, charged cell) on 4 vCPUs, summing to 5.0 min.", "Our DFT code, HSE06 single point with band energies (8 atoms, 72 k-points, bands at 2 k-points): 24 s on 16 vCPUs (AMD EPYC).", "Our DFT code, r²SCAN single point with band energies (8 atoms, 200 k-points, bands at 4 k-points): 11 s on 4 vCPUs (AMD EPYC).", "Our DFT code, r²SCAN DFPT Γ-point phonons, permittivity and Born charges with their ground state (8 atoms, 128 k-points, further k-points of its own for the field's response): 18 s on 16 vCPUs (AMD EPYC).", "Our DFT code, r²SCAN DFPT Γ-point phonons with their ground state (8 atoms, 512 k-points): 22 s on 16 vCPUs (AMD EPYC).", "pydefect, finite-size charge corrections, 39 runs: 2 to 6 s each on 4 vCPUs, summing to 1.9 min.", "Our DFT code, r²SCAN relaxation of a supercell's atoms, to compare its spins, 2 runs (64 atoms, 1 k-point): 38 s (2 steps) and 2.9 min (spin-polarised, 4 steps) on 4 vCPUs (Intel Xeon).", "Its runs, timed or not, include those on the perfect crystal, and any on an element, but not those behind its hull of competing phases."]}}